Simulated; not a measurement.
{"formula": "CeRuSi2", "space_group": "P2_1/m", "property": "a calculation that gave no result", "of": {"calculation": "harmonic phonons", "settings": {"functional": "r2SCAN", "listed": true, "wide": true}}, "method": {"name": "harmonic phonons, for the crystal as relaxed in r²SCAN", "program": "dft"}, "notes": ["The remaining notes are on the crystal's structure and ground state.", "r²SCAN leaves the 4f electron of trivalent Ce at the Fermi level, which can make an insulator a metal. A partly filled 4f shell has several states in r²SCAN, and a calculation can end in one that is up to 0.1 eV per atom above the lowest.", "r²SCAN can give a metal moments that are too large, or that the real one lacks, and can choose the wrong order."], "caution": "Some of these results are doubtful; see the notes after them.", "structure": {"cell": {"a": 4.459, "b": 4.106, "c": 8.271, "beta": 102.77}, "sites": [["Ce", "2e", 0.0929, 0.25, 0.2021], ["Ru", "2e", 0.385, 0.25, 0.6126], ["Si", "2e", 0.4632, 0.25, 0.9086], ["Si", "2e", 0.8327, 0.25, 0.506]], "relaxed_in": "r²SCAN", "starting_structure": "a calculated one from the Materials Project"}, "ground_state": {"method": "r²SCAN", "program": "dft", "energy_above_hull_meV_per_atom": 0, "magnetic_order": "antiferromagnetic"}, "notes_on_the_results": {"notes": ["The spectrum isn't settled, since shifts of the atoms by about 0.003 Å changed the energy or the moments by more than harmonic forces allow."]}, "run_times": {"this_calculation": ["r²SCAN single point, 17 runs (16 atoms, 336 k-points, spin-polarised): 8.5 min to 3.9 h each on 16 vCPUs, summing to 22 h.", "r²SCAN single point, with its SCF unconverged, 6 runs (16 atoms, 336 k-points, spin-polarised): 13 min to 1.7 h each on 16 vCPUs (Intel Xeon), summing to 5.9 h.", "Together these used 449 vCPU-hours."]}}